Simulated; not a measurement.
{"formula": "Sr3Fe2WO9", "space_group": "C2/m", "property": "infrared spectrum", "method": {"name": "r²SCAN+U (U = 2.5 eV on Fe and 3 eV on W), from the harmonic vibrations at Γ and the Born charges, with those charges from Berry phases, and with the electronic permittivity in HSE06", "program": "dft", "known_error": "In our tests of r²SCAN on 200 measured infrared and Raman lines of 41 crystals, half of the frequencies were within 1.6% and nine in ten within 7%, soft ones worst, but no intensity was compared with a measurement; none of those tests was on a magnet."}, "notes": ["In our tests HSE06's electronic permittivity was 5% below the measured one in MnO, and 7 to 25% below PBEsol+U's in four oxides.", "By symmetry, the optical modes are 24Ag + 18Bg, seen in Raman spectra alone; and 17Au + 28Bu, seen in infrared spectra alone.", "Only a few kinds of bond are examined in naming a mode's motion, so it may also stretch others.", "The lines are at their harmonic, transverse frequencies. Stability away from Γ wasn't calculated. Intensities are areas, averaged over directions and for a mole of the formula as it's written. A relative one has the largest as 100, and is null where symmetry forbids the line. Brackets give the direction of the field that is absorbed. Only the main shares of the kinetic energy are given.", "The values leave out spin–orbit coupling.", "The remaining notes are on the crystal's structure and ground state.", "In our tests on oxides, the gap in r²SCAN with a U missed measured ones by 0.5 eV on average, and was about as often too wide as too narrow.", "r²SCAN+U can choose the wrong magnetic order, or give one to a crystal that really has none."], "caution": "Some of these results are doubtful; see the notes after them.", "values": {"infrared_active_lines": 45, "strongest_line_cm-1": 216, "its_intensity_km_per_mol": 2008, "total_intensity_km_per_mol": 19136, "highest_polar_longitudinal_frequency_cm-1": 843, "lines": [{"frequency_cm-1": 14, "symmetry": "Bg", "relative_intensity": null, "raman_active": true, "kinetic_energy": "O 96%"}, {"frequency_cm-1": 26, "symmetry": "Bg", "relative_intensity": null, "raman_active": true, "kinetic_energy": "O 95%"}, {"frequency_cm-1": 83, "symmetry": "Ag", "relative_intensity": null, "raman_active": true, "kinetic_energy": "Sr 53%, W 29%"}, {"frequency_cm-1": 91, "symmetry": "Bg", "relative_intensity": null, "raman_active": true, "kinetic_energy": "Sr 70%, W 23%"}, {"frequency_cm-1": 94, "symmetry": "Bu (⊥ b)", "relative_intensity": 5, "raman_active": false, "kinetic_energy": "Sr 70%"}, {"frequency_cm-1": 98, "symmetry": "Au (∥ b)", "relative_intensity": 0, "raman_active": false, "kinetic_energy": "Sr 88%"}, {"frequency_cm-1": 100, "symmetry": "Au (∥ b)", "relative_intensity": 0, "raman_active": false, "kinetic_energy": "Sr 93%"}, {"frequency_cm-1": 101, "symmetry": "Ag", "relative_intensity": null, "raman_active": true, "kinetic_energy": "Sr 65%, W 27%"}, {"frequency_cm-1": 101, "symmetry": "Bg", "relative_intensity": null, "raman_active": true, "kinetic_energy": "Sr 97%"}, {"frequency_cm-1": 104, "symmetry": "Bu (⊥ b)", "relative_intensity": 4, "raman_active": false, "kinetic_energy": "Sr 65%"}, {"frequency_cm-1": 106, "symmetry": "Bg", "relative_intensity": null, "raman_active": true, "kinetic_energy": "Sr 89%"}, {"frequency_cm-1": 113, "symmetry": "Bu (⊥ b)", "relative_intensity": 5, "raman_active": false, "kinetic_energy": "Sr 64%, O 19%"}, {"frequency_cm-1": 116, "symmetry": "Ag", "relative_intensity": null, "raman_active": true, "kinetic_energy": "Sr 70%, O 16%"}, {"frequency_cm-1": 119, "symmetry": "Au (∥ b)", "relative_intensity": 0, "raman_active": false, "kinetic_energy": "Sr 96%"}, {"frequency_cm-1": 128, "symmetry": "Bu (⊥ b)", "relative_intensity": 34, "raman_active": false, "kinetic_energy": "Sr 60%, O 23%, W 16%"}, {"frequency_cm-1": 129, "symmetry": "Bg", "relative_intensity": null, "raman_active": true, "kinetic_energy": "W 39%, Sr 35%, Fe 17%"}, {"frequency_cm-1": 130, "symmetry": "Bu (⊥ b)", "relative_intensity": 30, "raman_active": false, "kinetic_energy": "Sr 64%, O 19%"}, {"frequency_cm-1": 138, "symmetry": "Bg", "relative_intensity": null, "raman_active": true, "kinetic_energy": "Sr 93%"}, {"frequency_cm-1": 138, "symmetry": "Ag", "relative_intensity": null, "raman_active": true, "kinetic_energy": "Sr 52%, O 26%, W 20%"}, {"frequency_cm-1": 142, "symmetry": "Bg", "relative_intensity": null, "raman_active": true, "kinetic_energy": "Sr 86%"}, {"frequency_cm-1": 144, "symmetry": "Au (∥ b)", "relative_intensity": 6, "raman_active": false, "kinetic_energy": "Sr 48%, W 30%"}, {"frequency_cm-1": 149, "symmetry": "Ag", "relative_intensity": null, "raman_active": true, "kinetic_energy": "Sr 67%, O 20%"}, {"frequency_cm-1": 155, "symmetry": "Ag", "relative_intensity": null, "raman_active": true, "kinetic_energy": "O 71%, Sr 17%"}, {"frequency_cm-1": 168, "symmetry": "Au (∥ b)", "relative_intensity": 58, "raman_active": false, "kinetic_energy": "Fe 55%, O 31%"}, {"frequency_cm-1": 171, "symmetry": "Ag", "relative_intensity": null, "raman_active": true, "kinetic_energy": "W 40%, O 34%, Sr 26%"}, {"frequency_cm-1": 175, "symmetry": "Bu (⊥ b)", "relative_intensity": 8, "raman_active": false, "kinetic_energy": "Fe 49%, O 31%"}, {"frequency_cm-1": 183, "symmetry": "Bu (⊥ b)", "relative_intensity": 9, "raman_active": false, "kinetic_energy": "O 52%, Fe 26%, Sr 22%"}, {"frequency_cm-1": 189, "symmetry": "Au (∥ b)", "relative_intensity": 2, "raman_active": false, "kinetic_energy": "O 74%, Fe 19%"}, {"frequency_cm-1": 194, "symmetry": "Bu (⊥ b)", "relative_intensity": 69, "raman_active": false, "kinetic_energy": "Fe 51%, O 40%"}, {"frequency_cm-1": 198, "symmetry": "Ag", "relative_intensity": null, "raman_active": true, "kinetic_energy": "O 54%, Fe 25%, Sr 20%"}, {"frequency_cm-1": 201, "symmetry": "Bg", "relative_intensity": null, "raman_active": true, "kinetic_energy": "O 89%"}, {"frequency_cm-1": 201, "symmetry": "Au (∥ b)", "relative_intensity": 8, "raman_active": false, "kinetic_energy": "O 80%"}, {"frequency_cm-1": 210, "symmetry": "Bu (⊥ b)", "relative_intensity": 25, "raman_active": false, "kinetic_energy": "O 46%, Fe 41%"}, {"frequency_cm-1": 211, "symmetry": "Bg", "relative_intensity": null, "raman_active": true, "kinetic_energy": "Fe 46%, O 43%"}, {"frequency_cm-1": 216, "symmetry": "Au (∥ b)", "relative_intensity": 100, "raman_active": false, "kinetic_energy": "Fe 49%, O 47%"}, {"frequency_cm-1": 219, "symmetry": "Ag", "relative_intensity": null, "raman_active": true, "kinetic_energy": "O 60%, Fe 33%"}, {"frequency_cm-1": 224, "symmetry": "Bu (⊥ b)", "relative_intensity": 46, "raman_active": false, "kinetic_energy": "O 55%, Fe 37%"}, {"frequency_cm-1": 224, "symmetry": "Ag", "relative_intensity": null, "raman_active": true, "kinetic_energy": "O 50%, Fe 38%"}, {"frequency_cm-1": 227, "symmetry": "Bu (⊥ b)", "relative_intensity": 33, "raman_active": false, "kinetic_energy": "Fe 31%, Sr 28%, O 28%"}, {"frequency_cm-1": 247, "symmetry": "Bu (⊥ b)", "relative_intensity": 37, "raman_active": false, "kinetic_energy": "O 75%, Fe 22%"}, {"frequency_cm-1": 251, "symmetry": "Bu (⊥ b)", "relative_intensity": 38, "raman_active": false, "kinetic_energy": "O 90%"}, {"frequency_cm-1": 256, "symmetry": "Bu (⊥ b)", "relative_intensity": 12, "raman_active": false, "kinetic_energy": "O 82%"}, {"frequency_cm-1": 266, "symmetry": "Ag", "relative_intensity": null, "raman_active": true, "kinetic_energy": "O 69%, Fe 20%"}, {"frequency_cm-1": 268, "symmetry": "Au (∥ b)", "relative_intensity": 0, "raman_active": false, "kinetic_energy": "O 100%"}, {"frequency_cm-1": 270, "symmetry": "Bg", "relative_intensity": null, "raman_active": true, "kinetic_energy": "O 86%"}, {"frequency_cm-1": 272, "symmetry": "Bu (⊥ b)", "relative_intensity": 37, "raman_active": false, "kinetic_energy": "O 63%, Fe 29%"}, {"frequency_cm-1": 281, "symmetry": "Au (∥ b)", "relative_intensity": 49, "raman_active": false, "kinetic_energy": "O 50%, Fe 32%, W 17%"}, {"frequency_cm-1": 303, "symmetry": "Bg", "relative_intensity": null, "raman_active": true, "kinetic_energy": "O 99%"}, {"frequency_cm-1": 305, "symmetry": "Au (∥ b)", "relative_intensity": 0, "raman_active": false, "kinetic_energy": "O 97%"}, {"frequency_cm-1": 308, "symmetry": "Bu (⊥ b)", "relative_intensity": 10, "raman_active": false, "kinetic_energy": "Fe 66%, O 21%"}, {"frequency_cm-1": 313, "symmetry": "Bu (⊥ b)", "relative_intensity": 11, "raman_active": false, "kinetic_energy": "Fe 64%, O 21%"}, {"frequency_cm-1": 314, "symmetry": "Au (∥ b)", "relative_intensity": 2, "raman_active": false, "kinetic_energy": "Fe 69%, O 26%"}, {"frequency_cm-1": 316, "symmetry": "Ag", "relative_intensity": null, "raman_active": true, "kinetic_energy": "O 67%, Fe 27%"}, {"frequency_cm-1": 323, "symmetry": "Bg", "relative_intensity": null, "raman_active": true, "kinetic_energy": "O 81%"}, {"frequency_cm-1": 338, "symmetry": "Bu (⊥ b)", "relative_intensity": 3, "raman_active": false, "kinetic_energy": "O 52%, Fe 30%"}, {"frequency_cm-1": 351, "symmetry": "Bu (⊥ b)", "relative_intensity": 4, "raman_active": false, "kinetic_energy": "O 69%, Fe 26%"}, {"frequency_cm-1": 353, "symmetry": "Bg", "relative_intensity": null, "raman_active": true, "kinetic_energy": "O 99%"}, {"frequency_cm-1": 355, "symmetry": "Ag", "relative_intensity": null, "raman_active": true, "kinetic_energy": "O 82%"}, {"frequency_cm-1": 357, "symmetry": "Au (∥ b)", "relative_intensity": 1, "raman_active": false, "kinetic_energy": "O 76%"}, {"frequency_cm-1": 360, "symmetry": "Ag", "relative_intensity": null, "raman_active": true, "kinetic_energy": "O 64%, W 16%, Fe 16%"}, {"frequency_cm-1": 380, "symmetry": "Bu (⊥ b)", "relative_intensity": 0, "raman_active": false, "kinetic_energy": "O 76%"}, {"frequency_cm-1": 408, "symmetry": "Au (∥ b)", "relative_intensity": 0, "raman_active": false, "kinetic_energy": "O 100%"}, {"frequency_cm-1": 436, "symmetry": "Ag", "relative_intensity": null, "raman_active": true, "kinetic_energy": "O 97%"}, {"frequency_cm-1": 437, "symmetry": "Bg", "relative_intensity": null, "raman_active": true, "kinetic_energy": "O 98%"}, {"frequency_cm-1": 442, "symmetry": "Bg", "relative_intensity": null, "raman_active": true, "kinetic_energy": "O 100%"}, {"frequency_cm-1": 452, "symmetry": "Ag", "relative_intensity": null, "raman_active": true, "kinetic_energy": "O 94%"}, {"frequency_cm-1": 458, "symmetry": "Bg", "relative_intensity": null, "raman_active": true, "kinetic_energy": "O 89%"}, {"frequency_cm-1": 461, "symmetry": "Au (∥ b)", "relative_intensity": 0, "raman_active": false, "kinetic_energy": "O 87%"}, {"frequency_cm-1": 463, "symmetry": "Bu (⊥ b)", "relative_intensity": 2, "raman_active": false, "kinetic_energy": "O 93%"}, {"frequency_cm-1": 494, "symmetry": "Ag", "relative_intensity": null, "raman_active": true, "kinetic_energy": "O 99%", "motion": "stretches Fe–O"}, {"frequency_cm-1": 510, "symmetry": "Ag", "relative_intensity": null, "raman_active": true, "kinetic_energy": "O 91%", "motion": "stretches Fe–O"}, {"frequency_cm-1": 535, "symmetry": "Au (∥ b)", "relative_intensity": 11, "raman_active": false, "kinetic_energy": "O 91%", "motion": "stretches Fe–O"}, {"frequency_cm-1": 543, "symmetry": "Bu (⊥ b)", "relative_intensity": 6, "raman_active": false, "kinetic_energy": "O 92%", "motion": "stretches Fe–O"}, {"frequency_cm-1": 561, "symmetry": "Ag", "relative_intensity": null, "raman_active": true, "kinetic_energy": "O 98%", "motion": "stretches W–O and Fe–O"}, {"frequency_cm-1": 588, "symmetry": "Ag", "relative_intensity": null, "raman_active": true, "kinetic_energy": "O 98%", "motion": "stretches W–O and Fe–O"}, {"frequency_cm-1": 589, "symmetry": "Bu (⊥ b)", "relative_intensity": 49, "raman_active": false, "kinetic_energy": "O 97%", "motion": "stretches Fe–O and W–O"}, {"frequency_cm-1": 595, "symmetry": "Bu (⊥ b)", "relative_intensity": 68, "raman_active": false, "kinetic_energy": "O 97%", "motion": "stretches Fe–O"}, {"frequency_cm-1": 598, "symmetry": "Bg", "relative_intensity": null, "raman_active": true, "kinetic_energy": "O 94%", "motion": "stretches W–O"}, {"frequency_cm-1": 603, "symmetry": "Bu (⊥ b)", "relative_intensity": 80, "raman_active": false, "kinetic_energy": "O 97%", "motion": "stretches W–O and Fe–O"}, {"frequency_cm-1": 608, "symmetry": "Ag", "relative_intensity": null, "raman_active": true, "kinetic_energy": "O 99%", "motion": "stretches W–O and Fe–O"}, {"frequency_cm-1": 609, "symmetry": "Au (∥ b)", "relative_intensity": 85, "raman_active": false, "kinetic_energy": "O 97%", "motion": "stretches W–O and Fe–O"}, {"frequency_cm-1": 624, "symmetry": "Bu (⊥ b)", "relative_intensity": 0, "raman_active": false, "kinetic_energy": "O 100%", "motion": "stretches W–O and Fe–O"}, {"frequency_cm-1": 704, "symmetry": "Ag", "relative_intensity": null, "raman_active": true, "kinetic_energy": "O 96%", "motion": "stretches Fe–O"}, {"frequency_cm-1": 753, "symmetry": "Ag", "relative_intensity": null, "raman_active": true, "kinetic_energy": "O 96%", "motion": "stretches Fe–O and W–O"}, {"frequency_cm-1": 769, "symmetry": "Bu (⊥ b)", "relative_intensity": 2, "raman_active": false, "kinetic_energy": "O 97%", "motion": "stretches Fe–O and W–O"}, {"frequency_cm-1": 843, "symmetry": "Bu (⊥ b)", "relative_intensity": 0, "raman_active": false, "kinetic_energy": "O 99%", "motion": "stretches W–O and Fe–O"}, {"frequency_cm-1": 861, "symmetry": "Ag", "relative_intensity": null, "raman_active": true, "kinetic_energy": "O 100%", "motion": "stretches W–O and Fe–O"}]}, "structure": {"cell": {"a": 17.591, "b": 7.945, "c": 5.555, "beta": 108.25}, "sites": [["Sr", "4g", 0, 0.233, 0], ["Sr", "8j", 0.159, 0.2408, 0.657], ["Fe", "2c", 0, 0, 0.5], ["Fe", "2d", 0, 0.5, 0.5], ["Fe", "4i", 0.1641, 0, 0.164], ["W", "4i", 0.3326, 0, 0.8348], ["O", "4h", 0, 0.2555, 0.5], ["O", "4i", 0.0778, 0, 0.3056], ["O", "4i", 0.0936, 0, 0.8237], ["O", "4i", 0.2419, 0, 0.5362], ["O", "4i", 0.2661, 0, 0.0486], ["O", "4i", 0.4014, 0, 0.6253], ["O", "4i", 0.4257, 0, 0.1282], ["O", "8j", 0.1694, 0.2585, 0.169]], "relaxed_in": "r²SCAN+U (U = 2.5 eV on Fe and 3 eV on W)", "starting_structure": "a guess, made by putting other elements into another crystal's structure, and relaxing or resizing it with learned potentials"}, "ground_state": {"method": "r²SCAN+U", "program": "dft", "energy_above_hull_meV_per_atom": 0, "magnetic_order": "antiferromagnetic"}, "notes_on_the_results": {"notes": ["The second strongest line, at 609 cm⁻¹, is 85% as strong as the strongest, so a small error could make them change places.", "The Born charges, as means over directions and each element's atoms, are 2.54 for Sr, 4.49 for Fe, 8.14 for W and −2.75 for O. A line's dipole needn't follow from the mean Born charges, since their principal values run from −5.01 to −1.68 for O.", "The lowest vibration at Γ, at 14 cm⁻¹, is too near zero to tell whether the crystal would distort."]}, "run_times": {"this_property": ["r²SCAN+U finite-difference Γ-point phonons with their ground state (60 atoms, 24 k-points, spin-polarised): 45 min on 16 vCPUs (Intel Xeon).", "r²SCAN+U single point with Berry-phase polarisation, 55 runs (60 atoms, 48 k-points, spin-polarised): 73 s to 5.6 min each on 16 vCPUs, summing to 2.8 h.", "HSE06 single point (60 atoms, 8 k-points, spin-polarised): 94 s on 16 vCPUs (Intel Xeon).", "HSE06 DFPT permittivity and Born charges with their ground state (60 atoms, 8 k-points, further k-points of its own for the field's response, spin-polarised): 38 min on 32 vCPUs (Intel Xeon).", "Together these used 78 vCPU-hours."]}}